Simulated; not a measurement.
{"formula": "Mg8CuIn2", "space_group": "Immm", "property": "optical response and colour of a metal", "method": {"name": "r²SCAN", "program": "dft", "known_error": "In our tests on 21 metals, its reflectance near 633 nm missed the measured one by 4 percentage points in the median, but by 19 to 28 in copper, TiN and AuAl₂, and in an earlier test by 38 in VN."}, "notes": ["The spectrum is that of independent particles, without local fields or spin–orbit coupling. The free electrons' damping isn't calculated, but taken as 0.1 eV. The transitions between bands are smeared by 0.1 eV, and their lifetimes, which would smooth peaks and dips, are left out.", "A reflectance is a flat surface's at normal incidence, and the colour is that of its mirror reflection in daylight. They and ε are means over polarisations. The film is free-standing and has that mean ε, and the sunlight is AM1.5G. The sphere is far smaller than the wavelength, and a value for a range is a mean over photon energy.", "The lowest plasmon is taken as the first energy at which ε₁ rises through zero with an ε₂ under 2, or under 5 if that zero is sharp. The strongest peak of energy loss can lie far higher. Over 8 eV ε₁ often grazes zero, so the plasmon can be many eV wide, and another zero could have counted. Its energy hasn't been tested against measurement."], "structure": {"cell": {"a": 4.875, "b": 6.624, "c": 14.568}, "sites": [["Mg", "4g", 0, 0.2354, 0], ["Mg", "4i", 0, 0, 0.1837], ["Mg", "8l", 0, 0.2434, 0.3668], ["Cu", "2b", 0, 0.5, 0.5], ["In", "4j", 0.5, 0, 0.3205]], "relaxed_in": "r²SCAN", "starting_structure": "a calculated one from the Alexandria database"}, "values": {"unscreened_plasma_energy_of_free_electrons_eV": 5.52, "least_unscreened_plasma_energy_over_polarisations_eV": 5.35, "polarisation_of_plasmon_and_onset": "none, as they are those of the mean ε", "lowest_plasmon_eV": 11.42, "interband_onset_eV": null, "reflectance_percent": {"450 nm": 81, "550 nm": 79, "633 nm": 78, "650 nm": 77}, "permittivity_at_633_nm": {"ε1": -28, "ε2": 32}, "interband_ε2": {"0.5 eV": 64, "0.75 eV": 39, "1 eV": 32, "1.25 eV": 56, "1.5 eV": 50, "2 eV": 30, "3 eV": 7.4, "5 eV": 1.5}, "plasmonic_quality_−ε1/ε2_at_633_nm": 0.87, "colour_CIELAB": {"L*": 91, "a*": 0, "b*": -2, "C*": 2}, "sunlight_absorbed_by_an_opaque_piece_percent": 24, "daylight_through_a_10_nm_film_percent": 13, "width_of_hyperbolic_range_eV": 0.0, "absorption_of_a_small_sphere_in_water_um2_per_um3": {"400 to 700 nm": 7.3, "700 to 1350 nm": 2.9}, "mean_interband_ε2_from_800_to_2500_nm": 45}, "ground_state": {"method": "r²SCAN", "program": "dft", "energy_above_hull_meV_per_atom": 36, "magnetic_order": "none"}, "notes_on_the_results": {"notes": ["The free electrons' plasma energy is 5.52 eV (5.7 along a, 5.4 along b and 5.5 along c). The mean ε₁ first rises through zero at 1.07 eV, but with an ε₂ of 37 that is too damped to count as a plasmon. The lowest zero that is sharp, or has little loss, is the plasmon at 11.42 eV.", "Up to 8 eV, the mean ε₂ of the transitions between bands has a local peak of 58 at 1.4 eV. It is already over 1 at 0.3 eV, the lowest energy that is looked at, so no onset is given. A clear window, in which it stays under 1 just above the plasmon, is looked for only where the plasmon lies under 5 eV.", "At 633 nm, depending on the polarisation, it reflects 78% along a, 79% along b and 76% along c, a contrast of 3 points.", "The absorption of a small sphere of it in water has no strong, clear peak between 0.5 and 5 eV, but rises to 173 μm² per μm³ by 5 eV. The sphere's plasmon needs ε₁ near −3.5 and a small ε₂.", "From 1.21 eV to 1.36 eV, ε₁ is negative for one polarisation and positive for another, and that is the widest of several such stretches. But to count as hyperbolic it has to be larger in size than ε₂ in both, and no such range is 0.05 eV wide. Within that stretch it comes nearest at 1.27 eV, where ε is 5.6 + 48i along a, 8.0 + 65i along b and −9.2 + 64i along c."]}, "run_times": {"this_property": ["r²SCAN single point with independent-particle optics (11 atoms, 243 k-points, 131 bands, k·p interpolation between the k-points): 2.2 min on 4 vCPUs (AMD EPYC)."]}}